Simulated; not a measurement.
{"material": "VH₂ on GaN(10-10)", "family": "contacts to nitride semiconductors", "design": {"semiconductor": "GaN", "face": "(10-10)", "contact": "VH2"}, "name": "VH₂ on GaN(10-10)", "semiconductor": "GaN", "semiconductor_face": "(10-10)", "contact": "VH2", "contact_structure": "relaxed from COD 1538936", "contact_space_group": "Fm-3m", "spin": "none, so any magnetic order is left out", "terminating_element": null, "segregated_element": null, "method": "Periodic cells of alternating semiconductor and contact, each with two interfaces and its own orientation of the contact, which takes the strain. The learned potential PET-MAD chose each cell's endings and arrangement. Our DFT code then relaxed all but the semiconductor's middle in r²SCAN (PAW, 480 eV). A barrier joins r²SCAN's Fermi level to the bulk's HSE06 band edges through the electrostatic potential in that middle, with spin–orbit coupling in the valence edge. It and the interface energy are means of the cell's two interfaces. The interface energy is against the bulk semiconductor and the strained contact, whose strain energy is the learned potential's, at the chemical potentials given, which are in the middle of any range that is left free, and against the pure element for any added atoms. That with no reservoir has each cell at the potentials that favour it least, of those that the two crystals allow. A relaxation has settled once its forces are under 0.12 eV/Å and the next step promises under 0.03 eV, or once they are under 0.35 eV/Å and two steps have gained under 0.03 eV.", "check_against_measurements": {"summary": "This method failed its comparison with measurements on such contacts. Against published electron barriers of 13 contacts on GaN and AlN, it was 1.16 eV off (root mean square), though studies of n-type and p-type layers differ by more than that among themselves. Within one study, the difference between two contacts was 1.00 eV off, which is worse than the 0.42 eV of predicting none. AlGaN₂, BN, most compounds and interface energies are unchecked. That comparison came before the search was made to favour stoichiometric faces, and a rerun of most of its cases was still worse than predicting none. The calculated gaps of GaN and AlN are 3.15 and 5.61 eV, against a measured 3.43 (Liu et al., MRS Proceedings) and 6.02 (Physical Review B 82, 075208, 2010). So these values are this method's, and aren't known to be a real contact's.", "properties": {}}, "notes": ["with one cell, the barrier is that of the arrangement found, and another search could give a different one", "every interface is clean and at 0 K; the search lets the outer 3 to 4 Å of each crystal mix, which for a reactive metal can take up most or all of the contact, as that may be only 11 Å thick", "the search is short and can miss the lowest arrangement, and the barriers have no image lowering or band bending", "the k-mesh is shifted to leave out the zone's centre, so states at a band's very edge aren't sampled; a negative barrier means that the Fermi level lies in the band, and its size is rough", "VASP supplied the band edges' small steps from the k-mesh to the true extrema, and the spin–orbit shift", "in choosing the cells, any more or less N than a stoichiometric face has was priced at whichever end of the semiconductor's range of chemical potentials favours it least"], "electron_barrier_eV": 0.85, "hole_barrier_eV": 2.3, "hse06_band_gap_eV": 3.15, "interface_energy_J_per_m2": 2.41, "interface_energy_with_no_reservoir_J_per_m2": 2.41, "values_are": "means over the cells", "cells_without_a_result": 0, "barrier_standard_error_eV": 0.27, "barrier_standard_error_is": "from the 0.27 eV by which such a contact's cells usually scatter", "chemical_potentials_against_the_elements_eV": {"Ga": -0.65, "N": -0.65, "V": -0.35, "H": -0.18}, "cells": [{"contact_face": "(311)", "contact_strains_percent": [-3.7, -5.4], "area_angstrom2": 66.2, "formula": "H86Ga64N64V43", "electron_barrier_eV": 0.85, "hole_barrier_eV": 2.3, "interface_energy_J_per_m2": 2.41, "rough_electron_barriers_at_the_semiconductors_upper_and_lower_faces_from_the_field_in_its_middle_eV": [0.9, 0.79], "k_mesh": [4, 4, 1], "largest_force_eV_per_angstrom": 0.104, "relaxation_settled": true, "thickest_mixed_layer_angstrom": 0.0, "contact_atoms": 129, "contact_atoms_over_3.6_angstrom_from_the_semiconductors": 83, "structure_from_the_learned_potential": {"lattice_angstrom": [[-6.377, 0.0, 0.0], [-3.188, -10.388, 0.0], [-1.177, -2.474, 34.376]], "species": ["H", "H", "H", "H", "H", "V", "V", "V", "V", "V", "H", "H", "H", "H", "H", "H", "H", "H", "H", "V", "H", "V", "V", "V", "H", "V", "H", "H", "H", "H", "H", "H", "H", "H", "H", "V", "V", "V", "H", "V", "H", "H", "Ga", "Ga", "N", "Ga", "N", "N", "N", "Ga", "Ga", "N", "N", "N", "N", "Ga", "Ga", "Ga", "N", "Ga", "Ga", "N", "Ga", "Ga", "N", "N", "N", "N", "N", "N", "Ga", "Ga", "Ga", "Ga", "Ga", "N", "Ga", "N", "Ga", "N", "Ga", "N", "Ga", "N", "Ga", "N", "Ga", "N", "Ga", "N", "Ga", "N", "Ga", "N", "Ga", "N", "Ga", "N", "Ga", "N", "Ga", "N", "Ga", "N", "Ga", "N", "Ga", "N", "Ga", "N", "Ga", "N", "Ga", "N", "Ga", "N", "Ga", "N", "Ga", "N", "Ga", "N", "Ga", "N", "Ga", "N", "Ga", "N", "Ga", "N", "Ga", "N", "Ga", "N", "Ga", "N", "Ga", "N", "Ga", "Ga", "Ga", "Ga", "N", "N", "N", "N", "N", "Ga", "Ga", "Ga", "N", "N", "Ga", "N", "Ga", "N", "N", "Ga", "N", "Ga", "Ga", "N", "Ga", "N", "Ga", "N", "Ga", "N", "N", "Ga", "H", "H", "H", "H", "H", "V", "V", "V", "H", "V", "H", "V", "H", "H", "H", "H", "V", "H", "V", "V", "V", "H", "H", "H", "H", "H", "H", "H", "H", "H", "H", "V", "V", "V", "V", "V", "H", "H", "H", "H", "H", "H", "H", "H", "H", "V", "V", "V", "V", "V", "H", "H", "H", "H", "H", "H", "H", "H", "H", "H", "V", "V", "V", "V", "V", "H", "H", "H", "H", "H", "H", "H", "H", "H", "H", "H", "H", "V", "V", "V", "V", "V", "H", "H", "H", "H", "H"], "cartesian_positions_angstrom": [[-3.7, 0.062, -17.556], [-2.414, -6.232, -14.942], [-6.9, -8.349, -14.92], [-1.76, -0.038, -14.843], [-4.302, -4.198, -14.77], [-5.619, -7.17, -14.655], [-4.914, -0.986, -14.508], [-3.654, -9.279, -14.579], [-2.972, -3.045, -14.474], [-7.441, -5.095, -14.524], [-8.718, -8.149, -14.365], [-1.652, -1.844, -14.248], [-4.335, -5.992, -14.312], [-6.075, -4.021, -14.241], [-6.782, -10.204, -14.212], [-4.373, -7.951, -13.66], [-3.67, -1.728, -13.529], [-8.823, -10.043, -13.552], [-1.67, -3.735, -13.424], [-6.674, -2.624, -13.377], [-6.296, -5.921, -13.447], [-3.075, -6.838, -13.402], [-7.524, -8.91, -13.214], [-2.305, -0.5, -13.137], [-6.257, -7.726, -13.08], [-4.929, -4.851, -13.023], [-5.521, -1.396, -12.9], [-8.187, -5.708, -12.982], [-4.263, -9.65, -12.912], [-3.46, -3.716, -12.708], [-0.945, -1.336, -12.282], [-6.122, -9.485, -12.224], [-8.618, -7.834, -12.243], [-3.828, -5.897, -12.146], [-5.89, -3.622, -12.089], [-4.445, -2.49, -11.989], [-4.949, -7.97, -11.939], [-7.19, -6.785, -11.936], [-3.102, -1.213, -11.724], [-2.005, -2.621, -11.698], [-8.114, -9.71, -11.632], [-1.655, -4.401, -11.428], [-4.818, -5.16, -10.272], [-1.615, 0.025, -10.2], [-4.76, -7.203, -10.183], [-4.788, 0.009, -10.13], [-4.809, -1.945, -10.129], [-7.878, -7.02, -10.15], [-1.612, -1.964, -9.97], [-1.619, -5.073, -9.928], [-3.129, -7.779, -9.268], [-3.191, -9.742, -9.244], [-6.391, -9.753, -9.216], [-3.281, -4.564, -9.157], [-6.336, -4.539, -9.149], [-6.338, -7.801, -9.182], [-6.356, -2.6, -9.154], [-3.257, -2.608, -9.111], [-3.173, -7.17, -7.412], [-6.379, 0.003, -7.365], [-3.193, -0.004, -7.35], [-6.362, -7.161, -7.372], [-6.36, -5.204, -7.322], [-3.215, -5.216, -7.319], [-6.371, -1.952, -7.341], [-3.209, -1.957, -7.322], [-1.6, -4.563, -6.447], [-4.783, -9.753, -6.455], [-7.976, -9.747, -6.453], [-4.786, -4.557, -6.409], [-4.764, -7.802, -6.448], [-7.965, -7.794, -6.444], [-1.594, -2.602, -6.427], [-4.795, -2.601, -6.398], [-1.594, -5.194, -4.59], [-7.971, -7.151, -4.616], [-4.783, -5.201, -4.574], [-4.778, -7.156, -4.617], [-7.972, -10.382, -4.592], [-4.785, -1.948, -4.589], [-4.782, -10.387, -4.594], [-1.595, -1.956, -4.604], [-3.188, -7.789, -3.682], [-3.188, -9.746, -3.682], [-6.377, -7.789, -3.682], [-6.377, -9.746, -3.682], [-6.377, -2.595, -3.682], [-6.377, -4.552, -3.682], [-3.188, -2.595, -3.682], [-3.188, -4.552, -3.682], [-6.377, -5.192, -1.841], [-6.377, -7.148, -1.841], [-3.188, -5.192, -1.841], [-3.188, -7.148, -1.841], [-6.377, -10.386, -1.841], [-3.188, -1.955, -1.841], [-3.188, -10.386, -1.841], [-6.377, -1.955, -1.841], [-7.971, -7.789, -0.92], [-7.971, -9.746, -0.92], [-4.783, -7.789, -0.92], [-4.783, -9.746, -0.92], [-4.783, -2.595, -0.92], [-4.783, -4.552, -0.92], [-1.594, -2.595, -0.92], [-1.594, -4.552, -0.92], [-4.783, -5.192, 0.92], [-4.783, -7.148, 0.92], [-1.594, -5.192, 0.92], [-7.971, -7.148, 0.92], [-4.783, -10.386, 0.92], [-1.594, -1.955, 0.92], [-7.971, -10.386, 0.92], [-4.783, -1.955, 0.92], [-6.377, -7.789, 1.841], [-6.377, -9.746, 1.841], [-3.188, -7.789, 1.841], [-3.188, -9.746, 1.841], [-3.188, -2.595, 1.841], [-3.188, -4.552, 1.841], [-6.377, -2.595, 1.841], [-6.377, -4.552, 1.841], [-3.188, -5.192, 3.682], [-3.188, -7.148, 3.682], [-6.377, -5.192, 3.682], [-6.377, -7.148, 3.682], [-3.188, -10.386, 3.682], [-6.377, -1.955, 3.682], [-6.377, -10.386, 3.682], [-3.188, -1.955, 3.682], [-4.783, -7.792, 4.578], [-4.785, -9.748, 4.616], [-7.969, -7.79, 4.586], [-7.972, -9.746, 4.613], [-1.596, -2.595, 4.585], [-1.593, -4.551, 4.604], [-4.78, -2.593, 4.588], [-4.785, -4.548, 4.602], [-4.787, -5.19, 6.424], [-7.964, -5.194, 6.429], [-4.782, 0.004, 6.442], [-1.605, 0.001, 6.448], [-4.781, -7.147, 6.418], [-1.597, -1.953, 6.438], [-7.964, -7.152, 6.44], [-4.777, -1.952, 6.449], [-3.188, -4.538, 7.337], [-3.196, -7.8, 7.312], [-6.378, -2.601, 7.316], [-6.357, -7.798, 7.327], [-3.191, -9.753, 7.372], [-6.377, -4.553, 7.374], [-3.181, -2.583, 7.355], [-6.39, -9.757, 7.401], [-3.194, -5.204, 9.132], [-3.213, -7.146, 9.143], [-6.325, -7.141, 9.163], [-0.014, 0.026, 9.206], [-6.4, -1.93, 9.168], [-6.369, -5.199, 9.214], [-3.21, 0.02, 9.258], [-3.166, -1.937, 9.243], [-7.963, -7.714, 9.996], [-4.756, -4.528, 10.078], [-4.805, -2.548, 10.08], [-4.795, -9.692, 10.09], [-1.575, -2.682, 10.084], [-1.622, -4.622, 10.113], [-8.012, -9.653, 10.177], [-4.767, -7.717, 10.157], [-7.747, -7.033, 11.421], [-3.553, -6.308, 11.632], [-4.448, -0.981, 11.73], [-1.074, -2.492, 11.735], [-2.622, -0.721, 11.804], [-4.337, -4.266, 11.94], [-2.022, -5.424, 11.952], [-4.622, -9.741, 11.983], [-3.339, -8.495, 11.988], [-8.415, -9.779, 12.084], [-5.337, -6.186, 12.101], [-5.875, -1.682, 12.345], [-6.99, -4.352, 12.284], [-3.148, -2.884, 12.344], [-5.515, -8.462, 12.851], [-0.237, -0.199, 12.99], [-4.178, -7.244, 12.971], [-7.319, -6.455, 12.979], [-3.493, -1.311, 13.185], [-1.764, -3.392, 13.309], [-6.074, -5.304, 13.399], [-7.498, -8.459, 13.404], [-2.812, -6.206, 13.474], [-2.235, -0.029, 13.541], [-4.734, -4.175, 13.63], [-6.819, -2.216, 13.709], [-7.428, -10.313, 14.077], [-3.017, -8.183, 14.141], [-4.779, -6.126, 14.298], [-2.292, -2.009, 14.297], [-6.832, -3.994, 14.384], [-6.198, -9.094, 14.442], [-8.059, -7.104, 14.486], [-5.443, -2.898, 14.576], [-3.42, -4.928, 14.556], [-1.008, -0.792, 14.612], [-4.854, -7.944, 14.794], [-9.249, -10.047, 14.822], [-4.117, -1.79, 14.84], [-6.773, -5.904, 14.948], [-4.912, -9.852, 15.53], [-4.172, -3.708, 15.572], [-6.785, -7.807, 15.531], [-6.138, -1.581, 15.569], [-2.29, -5.773, 15.582], [-3.574, -8.731, 15.785], [-2.875, -2.554, 15.868], [-5.474, -6.655, 15.877], [-4.791, -0.439, 15.796], [-7.455, -4.574, 15.904], [-1.599, -1.363, 16.211], [-4.134, -5.474, 16.113], [-6.722, -9.643, 16.127], [-6.116, -3.495, 16.192], [-8.637, -7.543, 16.067], [-4.252, -7.48, 16.78], [-3.54, -1.197, 16.866], [-6.195, -5.305, 16.862], [-8.672, -9.582, 16.773], [-1.639, -3.269, 16.934], [-2.946, -6.295, 17.213], [-2.298, -0.033, 17.159], [-4.81, -4.221, 17.241], [-7.449, -8.341, 17.134], [-6.693, -2.138, 17.198], [-4.227, -9.28, 17.45], [-3.442, -3.106, 17.562], [-6.185, -7.227, 17.462], [-5.44, -0.915, 17.488], [-1.628, -5.143, 17.537], [-3.528, -4.952, 18.284], [-6.158, -9.103, 18.128], [-5.508, -2.936, 18.309], [-8.004, -6.998, 18.211], [-1.034, -0.82, 18.147], [-4.845, -6.104, 17.618], [-9.204, -8.172, 17.535], [-2.21, -3.839, 18.57], [-4.869, -7.926, 18.481], [-4.192, -1.748, 18.48], [-6.71, -5.865, 18.53], [-9.311, -10.021, 18.428], [-3.515, -6.816, 18.873], [-2.901, -0.579, 18.764], [-5.413, -4.736, 18.898], [-8.017, -8.877, 18.776], [-0.931, -2.682, 18.826]]}, "structure_relaxed_in_r2scan": {"lattice_angstrom": [[-6.377, 0.0, 0.0], [-3.188, -10.388, 0.0], [-1.247, -2.575, 34.378]], "species": ["H", "H", "H", "H", "H", "V", "V", "V", "V", "V", "H", "H", "H", "H", "H", "H", "H", "H", "H", "V", "H", "V", "V", "V", "H", "V", "H", "H", "H", "H", "H", "H", "H", "H", "H", "V", "V", "V", "H", "V", "H", "H", "Ga", "Ga", "N", "Ga", "N", "N", "N", "Ga", "Ga", "N", "N", "N", "N", "Ga", "Ga", "Ga", "N", "Ga", "Ga", "N", "Ga", "Ga", "N", "N", "N", "N", "N", "N", "Ga", "Ga", "Ga", "Ga", "Ga", "N", "Ga", "N", "Ga", "N", "Ga", "N", "Ga", "N", "Ga", "N", "Ga", "N", "Ga", "N", "Ga", "N", "Ga", "N", "Ga", "N", "Ga", "N", "Ga", "N", "Ga", "N", "Ga", "N", "Ga", "N", "Ga", "N", "Ga", "N", "Ga", "N", "Ga", "N", "Ga", "N", "Ga", "N", "Ga", "N", "Ga", "N", "Ga", "N", "Ga", "N", "Ga", "N", "Ga", "N", "Ga", "N", "Ga", "N", "Ga", "N", "Ga", "N", "Ga", "Ga", "Ga", "Ga", "N", "N", "N", "N", "N", "Ga", "Ga", "Ga", "N", "N", "Ga", "N", "Ga", "N", "N", "Ga", "N", "Ga", "Ga", "N", "Ga", "N", "Ga", "N", "Ga", "N", "N", "Ga", "H", "H", "H", "H", "H", "V", "V", "V", "H", "V", "H", "V", "H", "H", "H", "H", "V", "H", "V", "V", "V", "H", "H", "H", "H", "H", "H", "H", "H", "H", "H", "V", "V", "V", "V", "V", "H", "H", "H", "H", "H", "H", "H", "H", "H", "V", "V", "V", "V", "V", "H", "H", "H", "H", "H", "H", "H", "H", "H", "H", "V", "V", "V", "V", "V", "H", "H", "H", "H", "H", "H", "H", "H", "H", "H", "H", "H", "V", "V", "V", "V", "V", "H", "H", "H", "H", "H"], "cartesian_positions_angstrom": [[-3.617, 0.261, -17.874], [-2.404, -6.173, -14.895], [-6.883, -8.257, -14.847], [-1.76, 0.074, -14.824], [-4.259, -4.134, -14.728], [-5.591, -7.081, -14.593], [-4.88, -0.871, -14.569], [-3.65, -9.163, -14.614], [-2.962, -2.938, -14.51], [-7.412, -5.049, -14.601], [-8.697, -8.074, -14.33], [-1.659, -1.734, -14.261], [-4.302, -5.877, -14.296], [-6.059, -3.956, -14.285], [-6.769, -10.112, -14.188], [-4.37, -7.888, -13.626], [-3.679, -1.628, -13.522], [-8.834, -9.972, -13.558], [-1.677, -3.718, -13.427], [-6.704, -2.56, -13.442], [-6.309, -5.804, -13.346], [-3.069, -6.798, -13.392], [-7.535, -8.803, -13.179], [-2.299, -0.44, -13.125], [-6.22, -7.652, -13.01], [-4.927, -4.643, -13.025], [-5.554, -1.304, -12.998], [-8.198, -5.619, -13.018], [-4.213, -9.58, -12.902], [-3.41, -3.643, -12.641], [-0.869, -1.272, -12.302], [-6.115, -9.414, -12.179], [-8.803, -7.845, -12.134], [-3.852, -5.819, -12.157], [-5.997, -3.512, -12.058], [-4.503, -2.413, -12.068], [-4.903, -8.042, -11.945], [-7.326, -6.777, -11.952], [-3.138, -1.176, -11.737], [-1.968, -2.521, -11.723], [-8.112, -9.71, -11.628], [-1.632, -4.382, -11.424], [-4.833, -5.165, -10.342], [-1.616, 0.037, -10.227], [-4.755, -7.212, -10.171], [-4.795, 0.03, -10.124], [-4.8, -1.923, -10.133], [-7.89, -7.006, -10.106], [-1.602, -1.954, -9.946], [-1.618, -5.053, -9.939], [-3.138, -7.771, -9.261], [-3.196, -9.736, -9.222], [-6.394, -9.74, -9.211], [-3.291, -4.547, -9.176], [-6.332, -4.527, -9.155], [-6.336, -7.785, -9.199], [-6.338, -2.59, -9.169], [-3.263, -2.587, -9.133], [-3.178, -7.161, -7.391], [-6.381, 0.004, -7.37], [-3.192, 0.003, -7.364], [-6.36, -7.154, -7.358], [-6.356, -5.197, -7.342], [-3.222, -5.206, -7.348], [-6.367, -1.948, -7.331], [-3.207, -1.951, -7.315], [-1.602, -4.557, -6.456], [-4.784, -9.748, -6.451], [-7.975, -9.74, -6.45], [-4.786, -4.551, -6.409], [-4.767, -7.796, -6.445], [-7.965, -7.786, -6.447], [-1.594, -2.599, -6.435], [-4.792, -2.596, -6.401], [-1.596, -5.188, -4.606], [-7.971, -7.144, -4.606], [-4.783, -5.198, -4.584], [-4.779, -7.151, -4.604], [-7.972, -10.378, -4.602], [-4.784, -1.944, -4.58], [-4.783, -10.384, -4.603], [-1.594, -1.952, -4.598], [-3.188, -7.789, -3.682], [-3.188, -9.746, -3.682], [-6.377, -7.789, -3.682], [-6.377, -9.746, -3.682], [-6.377, -2.595, -3.682], [-6.377, -4.552, -3.682], [-3.188, -2.595, -3.682], [-3.188, -4.552, -3.682], [-6.377, -5.192, -1.841], [-6.377, -7.148, -1.841], [-3.188, -5.192, -1.841], [-3.188, -7.148, -1.841], [-6.377, -10.386, -1.841], [-3.188, -1.955, -1.841], [-3.188, -10.386, -1.841], [-6.377, -1.955, -1.841], [-7.971, -7.789, -0.92], [-7.971, -9.746, -0.92], [-4.783, -7.789, -0.92], [-4.783, -9.746, -0.92], [-4.783, -2.595, -0.92], [-4.783, -4.552, -0.92], [-1.594, -2.595, -0.92], [-1.594, -4.552, -0.92], [-4.783, -5.192, 0.92], [-4.783, -7.148, 0.92], [-1.594, -5.192, 0.92], [-7.971, -7.148, 0.92], [-4.783, -10.386, 0.92], [-1.594, -1.955, 0.92], [-7.971, -10.386, 0.92], [-4.783, -1.955, 0.92], [-6.377, -7.789, 1.841], [-6.377, -9.746, 1.841], [-3.188, -7.789, 1.841], [-3.188, -9.746, 1.841], [-3.188, -2.595, 1.841], [-3.188, -4.552, 1.841], [-6.377, -2.595, 1.841], [-6.377, -4.552, 1.841], [-3.188, -5.192, 3.682], [-3.188, -7.148, 3.682], [-6.377, -5.192, 3.682], [-6.377, -7.148, 3.682], [-3.188, -10.386, 3.682], [-6.377, -1.955, 3.682], [-6.377, -10.386, 3.682], [-3.188, -1.955, 3.682], [-4.782, -7.792, 4.589], [-4.785, -9.747, 4.605], [-7.969, -7.788, 4.601], [-7.97, -9.744, 4.603], [-1.598, -2.594, 4.597], [-1.593, -4.55, 4.594], [-4.78, -2.592, 4.598], [-4.785, -4.546, 4.592], [-4.79, -5.188, 6.428], [-7.964, -5.193, 6.433], [-4.781, 0.006, 6.448], [-1.601, 0.001, 6.454], [-4.773, -7.145, 6.415], [-1.606, -1.952, 6.434], [-7.956, -7.151, 6.445], [-4.774, -1.949, 6.439], [-3.19, -4.535, 7.32], [-3.191, -7.8, 7.332], [-6.378, -2.596, 7.321], [-6.345, -7.795, 7.348], [-3.189, -9.747, 7.362], [-6.379, -4.549, 7.361], [-3.19, -2.582, 7.375], [-6.384, -9.75, 7.39], [-3.204, -5.208, 9.134], [-3.188, -7.146, 9.154], [-6.298, -7.136, 9.175], [-0.005, 0.022, 9.224], [-6.407, -1.932, 9.141], [-6.374, -5.198, 9.219], [-3.207, 0.01, 9.261], [-3.182, -1.948, 9.255], [-7.936, -7.712, 10.026], [-4.762, -4.522, 10.047], [-4.84, -2.547, 10.12], [-4.796, -9.716, 10.088], [-1.574, -2.684, 10.089], [-1.637, -4.623, 10.09], [-7.992, -9.649, 10.156], [-4.735, -7.742, 10.189], [-7.744, -7.025, 11.452], [-3.609, -6.198, 11.642], [-4.443, -1.037, 11.635], [-1.096, -2.389, 11.702], [-2.659, -0.643, 11.826], [-4.363, -4.334, 11.94], [-2.032, -5.355, 11.969], [-4.601, -9.714, 12.026], [-3.292, -8.5, 11.958], [-8.375, -9.862, 12.098], [-5.398, -6.175, 12.164], [-5.833, -1.694, 12.4], [-6.92, -4.336, 12.193], [-3.183, -2.921, 12.285], [-5.624, -8.448, 12.794], [-0.237, -0.193, 13.053], [-4.206, -7.326, 12.949], [-7.337, -6.426, 13.014], [-3.529, -1.305, 13.21], [-1.752, -3.385, 13.293], [-6.112, -5.223, 13.452], [-7.552, -8.437, 13.447], [-2.841, -6.213, 13.448], [-2.24, 0.002, 13.504], [-4.765, -4.106, 13.655], [-6.851, -2.197, 13.744], [-7.488, -10.308, 14.059], [-3.061, -8.159, 14.182], [-4.814, -6.13, 14.282], [-2.344, -2.054, 14.327], [-6.916, -3.983, 14.444], [-6.207, -9.101, 14.441], [-8.104, -7.063, 14.537], [-5.519, -2.895, 14.697], [-3.495, -4.937, 14.585], [-1.112, -0.798, 14.63], [-4.864, -7.945, 14.753], [-9.334, -10.036, 14.878], [-4.17, -1.766, 14.804], [-6.804, -5.899, 14.975], [-4.969, -9.842, 15.54], [-4.196, -3.733, 15.597], [-6.827, -7.823, 15.535], [-6.269, -1.554, 15.595], [-2.342, -5.76, 15.597], [-3.633, -8.724, 15.852], [-2.98, -2.529, 15.932], [-5.5, -6.66, 15.874], [-4.878, -0.485, 15.869], [-7.481, -4.598, 15.988], [-1.687, -1.367, 16.217], [-4.178, -5.504, 16.154], [-6.799, -9.669, 16.103], [-6.194, -3.502, 16.265], [-8.681, -7.571, 16.118], [-4.281, -7.437, 16.792], [-3.597, -1.174, 16.907], [-6.21, -5.337, 16.873], [-8.743, -9.578, 16.804], [-1.728, -3.268, 16.936], [-2.968, -6.289, 17.213], [-2.359, -0.032, 17.164], [-4.87, -4.224, 17.247], [-7.481, -8.378, 17.161], [-6.781, -2.134, 17.221], [-4.267, -9.313, 17.443], [-3.528, -3.08, 17.58], [-6.194, -7.26, 17.445], [-5.502, -0.934, 17.513], [-1.65, -5.142, 17.589], [-3.567, -4.938, 18.264], [-6.183, -9.097, 18.172], [-5.541, -2.902, 18.249], [-8.009, -7.002, 18.2], [-1.102, -0.805, 18.162], [-4.898, -6.107, 17.884], [-9.326, -8.157, 17.82], [-2.292, -3.817, 18.558], [-4.846, -7.936, 18.436], [-4.252, -1.728, 18.509], [-6.707, -5.902, 18.482], [-9.355, -10.042, 18.45], [-3.527, -6.794, 18.903], [-2.969, -0.563, 18.778], [-5.48, -4.717, 18.881], [-8.016, -8.933, 18.787], [-1.002, -2.687, 18.825]]}}], "run_times": ["structure search with the learned potential PET-MAD (257 atoms): 2,049 s on 16 vCPUs (AMD EPYC).", "r²SCAN relaxation in our DFT code (257 atoms): 459 s on 16 vCPUs (Intel Xeon).", "r²SCAN single point in our DFT code (257 atoms): 3,514 s on 16 vCPUs (Intel Xeon)."]}